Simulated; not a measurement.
{"formula": "La4Ni3Bi8", "space_group": "P-4m2", "property": "orbital make-up of the electronic states", "method": {"name": "r²SCAN+rVV10, with Löwdin's projections of the states", "program": "our DFT code", "known_error": "In our tests on 61 crystals, our DFT code and VASP agreed within 0.05 eV on a centre and 1 point on a share nine times in ten, but another choice of orbitals often changes a share by 10 to 60% of itself, and typically moves a centre by 0.1 eV, or by 0.3 for an early metal's d and 0.7 for a metal's p."}, "notes": ["Our DFT code projects the states on free atoms' orbitals, made orthogonal by Löwdin's method, and our own script averages over energy, so counts and shares are approximate.", "A shell's centre is the mean energy of the middle 80% of its filled states, over all its element's atoms, and its marks are the means around their 10% and 90% points. Its count includes its share of the bonds, so a formally empty shell has one too.", "Energies are from the Fermi level, and states are counted down to −12 eV, or −17 for La 5d, Bi 6s and Bi 6p. A shell may have gaps between its marks, so its centre is a mean and needn't be a level. Weight in a distant band can pull a mark far out, and the centre too.", "Densities of states are of both spins, and are converged to about 5%, except beside narrow peaks and in dips. Those at the Fermi level are averaged over about 0.1 eV, so beside a steep edge they take in its tail.", "The rest of the states lies in shells that aren't named, such as most elements' outer s, or in no orbital, as between the atoms. Most metals' empty p shells aren't projected on, so their neighbours' counts and shares take in part of that weight.", "The d shell of La is wide enough to take in part of the neighbours' states, so its weight in the filled states and at the Fermi level can be too high.", "The f shell of La is empty in the free atom, so its count is mixed in from other states, and its weight in the filled states and at the Fermi level depends much on the projection.", "These states are calculated without spin–orbit coupling, which would split Bi 6p."], "structure": {"cell": {"a": 4.553, "c": 19.862}, "sites": [["La", "2g", 0, 0.5, 0.1166], ["La", "2g", 0, 0.5, 0.6138], ["Ni", "1a", 0, 0, 0], ["Ni", "1b", 0.5, 0.5, 0], ["Ni", "1c", 0.5, 0.5, 0.5], ["Bi", "2e", 0, 0, 0.2505], ["Bi", "2f", 0.5, 0.5, 0.2517], ["Bi", "2g", 0, 0.5, 0.437], ["Bi", "2g", 0, 0.5, 0.9336]], "relaxed_in": "r²SCAN+rVV10", "starting_structure": "a calculated one from the Alexandria database"}, "values": {"filled_shells": {"La 5d": {"electrons_per_atom": 2.2, "centre_eV": null, "lower_mark_eV": null, "upper_mark_eV": -0.4}, "La 4f": {"electrons_per_atom": 0.2, "centre_eV": -1.43, "lower_mark_eV": -4.5, "upper_mark_eV": -0.2}, "Ni 3d": {"electrons_per_atom": 8.9, "centre_eV": -1.56, "lower_mark_eV": -2.8, "upper_mark_eV": -0.6}, "Bi 6s": {"electrons_per_atom": 1.7, "centre_eV": -10.83, "lower_mark_eV": -11.9, "upper_mark_eV": -7.6}, "Bi 6p": {"electrons_per_atom": 3.4, "centre_eV": -2.49, "lower_mark_eV": -4.6, "upper_mark_eV": -0.7}}, "states_at_the_fermi_level_per_eV_per_atom": 0.62, "mean_states_per_eV_per_atom_in_ranges_from_the_fermi_level": {"−1.5 to 0 eV": 1.15, "−0.3 to 0 eV": 0.71, "0 to 0.3 eV": 0.49, "0 to 1.5 eV": 0.36}, "shares_at_the_fermi_level_percent": {"Bi 6p": 38, "Ni 3d": 30, "La 5d": 22, "La 4f": 5, "Bi 6s": 2, "the rest": 3}, "states_at_the_fermi_level_per_eV_per_atom_of_its_element": {"La 5d": 0.52, "La 4f": 0.11, "Ni 3d": 0.93, "Bi 6s": 0.022, "Bi 6p": 0.44}}, "ground_state": {"method": "r²SCAN+rVV10", "program": "our DFT code", "energy_above_hull_meV_per_atom": 18, "magnetic_order": "none"}, "notes_on_the_results": {"notes": ["Part of La 5d lies far down, among the s bands, which pull its lower mark down to −8.1 eV, and can pull its centre too, which comes out at −2.21 eV, so neither is given as a value.", "Within 1.5 eV of the Fermi level the density of states, per eV and atom and averaged over about 0.1 eV, is highest (2.29) at −1.40 eV. It stays above half of that from −1.93 to −1.07 eV, which reaches beyond those 1.5 eV. Within 1.5 eV of the Fermi level it is lowest (0.26) at +1.25 eV."]}, "run_times": {"this_property": ["Our DFT code, r²SCAN+rVV10 single point with density of states (15 atoms, 192 k-points, 900-point k-mesh for the density of states): 92 s on 16 vCPUs (AMD EPYC)."]}}